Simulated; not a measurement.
{"formula": "SrAgTe2", "space_group": "I4/mmm", "property": "band gap", "method": {"name": "HSE06, without phonons or spin–orbit coupling, but for the values that name the coupling", "program": "dft", "known_error": "In our tests HSE06 closed several narrow gaps, of up to 0.3 eV, and an optical one of 0.75 eV. A zero can also be false where the real crystal has a lower symmetry."}, "notes": ["The calculation keeps the crystal's symmetry, so it could miss a gap that needs orbitals or charges to order, or atoms to pair."], "structure": {"cell": {"a": 4.61, "c": 21.724}, "sites": [["Ag", "4d", 0, 0.5, 0.25], ["Sr", "4e", 0, 0, 0.1108], ["Te", "4c", 0, 0.5, 0], ["Te", "4e", 0, 0, 0.3319]], "relaxed_in": "r²SCAN+rVV10", "starting_structure": "a calculated one from the Alexandria database"}, "values": {"band_gap_eV": 0.0, "band_gap_with_spin_orbit_eV": 0.0}, "ground_state": {"method": "r²SCAN+rVV10", "program": "dft", "energy_above_hull_meV_per_atom": 63, "band_gap_eV": 0.0, "band_gap_with_spin_orbit_eV": 0.0, "magnetic_order": "none"}, "notes_on_the_results": {"notes": ["When HSE06 is made self-consistent with spin–orbit coupling, there is still no gap.", "The remaining notes are on the crystal's structure and ground state.", "The crystal's relaxation began in space group Fmmm with 8 atoms in the primitive cell, and ended within 0.03 Å of the higher symmetry of space group I4/mmm."]}, "run_times": {"this_property": ["HSE06 single point with band energies (8 atoms, 64 k-points, bands at 9 k-points): 28 s on 16 vCPUs (AMD EPYC).", "HSE06 single point (8 atoms, 64 k-points): 16 s on 16 vCPUs (AMD EPYC).", "r²SCAN+SOC single point with band energies (8 atoms, 135 k-points, with a search for the band edges over many further k-points): 50 s on 16 vCPUs (AMD EPYC).", "HSE06+SOC single point with band energies (8 atoms, 64 k-points, bands at 4 k-points): 2.0 min on 32 vCPUs (AMD EPYC).", "r²SCAN single point, 2 runs (8 atoms): 8 s (48 k-points) and 23 s (448 k-points) on 4 vCPUs (Intel Xeon).", "r²SCAN single point with band energies (8 atoms, 200 k-points, bands at 194 k-points): 10 s on 16 vCPUs (AMD EPYC).", "Together these used 95 vCPU-minutes."]}}